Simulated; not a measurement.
{"formula": "Sc4CuAl", "space_group": "Cm", "property": "magnetic ground state among collinear orders", "method": {"name": "r²SCAN", "program": "dft", "known_error": "On metals with no moment on V to Ni or in an f shell in our tests, it told rightly whether a magnet has a net moment or is an antiferromagnet in 4 of 7, gave moments to 7 of 18 that have no magnetic order, and made weak magnets' moments several times too large. Its competing phases and elements may have used any of our builds. Put on one zero, their energies agreed within 0.13 meV per atom in nine of ten, but about one magnetic run in fifty ended in another state."}, "notes": ["The moments are spins alone, and a site's is that within a sphere whose radius is about 0.4 of its atom's shortest bond.", "A label such as Sc1 counts that element's sites, in the structure's order.", "The polarisation is averaged over about 0.1 eV.", "r²SCAN can give a metal moments that are too large, or that the real one lacks, and can choose the wrong order."], "caution": "Some of these results are doubtful; see the notes after them.", "values": {"magnetic_order": "ferromagnetic", "kind_of_order_is_decided_in_this_method": false, "net_moment_μB_per_formula_unit": 1.97, "magnetisation_T": 0.18, "site_moments_μB": {"Sc1": 0.22, "Sc2": 0.19, "Sc3": 0.27, "Sc4": 0.27}, "spin_polarisation_at_fermi_level_percent": 18, "list_of_orders": [{"order": "parallel spins", "energy_meV_per_magnetic_atom": 0}, {"order": "spins opposed in all of the Sc1–Sc2 pairs at 3.41 Å, all at 3.83 Å and none at 4.89 Å", "energy_meV_per_magnetic_atom": 3.3}, {"order": "spins opposed in none of the Sc1–Sc2 pairs at 3.41 Å, none at 3.83 Å and all at 4.89 Å (0.2 μB on only half of the Sc)", "energy_meV_per_magnetic_atom": 9.5}, {"order": "parallel spins on Sc2 with Sc1 opposed (0.2 μB on only 1/4 of the Sc)", "energy_meV_per_magnetic_atom": 9.5}]}, "structure": {"cell": {"a": 11.227, "b": 3.374, "c": 7.976, "beta": 123.27}, "sites": [["Sc", "2a", 0, 0, 0], ["Sc", "2a", 0.1857, 0, 0.7158], ["Sc", "2a", 0.4109, 0, 0.2682], ["Sc", "2a", 0.7261, 0, 0.3936], ["Cu", "2a", 0.7018, 0, 0.0043], ["Al", "2a", 0.4541, 0, 0.673]], "relaxed_in": "r²SCAN", "starting_structure": "a calculated one from the Alexandria database"}, "ground_state": {"method": "r²SCAN", "program": "dft", "energy_above_hull_meV_per_atom": 76}, "notes_on_the_results": {"notes": ["By their coarse meshes of k-points, the list's energies can be several meV off.", "The magnetic order is undecided, since the lowest states are too close to rank with confidence. One of them has opposed spins and no net moment, and the values are for another.", "This is the lowest state found from 32 collinear starts. The list's distances and energies, per Sc, are from rougher runs with fewer k-points, on the structure relaxed from parallel spins. With the two compared states relaxed and with the full k-points, the best other state lies 1.9 meV per Sc higher. The list leaves out further states, from +9.5 up."]}}